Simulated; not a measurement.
{"formula": "Ru5GaAl4", "space_group": "P4/mmm", "property": "electric field gradients and quadrupole couplings", "method": {"name": "r²SCAN", "program": "dft", "known_error": "In our tests on 74 crystals, 83 quadrupole couplings of various elements lay typically 10% from the measured ones, and within 25% four times in five, though small ones can be far off."}, "notes": ["The gradients are for atoms at rest. Vzz is the tensor's principal value of largest size. A coupling is the size of eQVzz/h, for the isotope's tabulated quadrupole moment Q (Stone, IAEA, INDC(NDS)-0833, 2021). A site's number counts its element's sites in the structure's order."], "caution": "Some of these results are doubtful; see the notes after them.", "structure": {"cell": {"a": 2.986, "c": 14.923}, "sites": [["Ru", "1a", 0, 0, 0], ["Ru", "2g", 0, 0, 0.1995], ["Ru", "2g", 0, 0, 0.3998], ["Ga", "1d", 0.5, 0.5, 0.5], ["Al", "2h", 0.5, 0.5, 0.0997], ["Al", "2h", 0.5, 0.5, 0.2989]], "relaxed_in": "r²SCAN", "starting_structure": "a calculated one from the Open Quantum Materials Database"}, "values": {"sites": {"Ru1": {"Vzz_1e21_V_per_m2": null}, "Ru2": {"Vzz_1e21_V_per_m2": 0.06, "asymmetry": 0.0, "isotope": "101Ru", "quadrupole_coupling_size_MHz": 0.713, "highest_NQR_line_MHz": 0.214}, "Ru3": {"Vzz_1e21_V_per_m2": -0.21, "asymmetry": 0.0, "isotope": "101Ru", "quadrupole_coupling_size_MHz": 2.38, "highest_NQR_line_MHz": 0.715}, "Ga": {"Vzz_1e21_V_per_m2": -0.44, "asymmetry": 0.0, "isotope": "69Ga", "quadrupole_coupling_size_MHz": 1.81, "highest_NQR_line_MHz": 0.903}, "Al1": {"Vzz_1e21_V_per_m2": 0.0}, "Al2": {"Vzz_1e21_V_per_m2": 0.09, "asymmetry": 0.0, "Vzz_axis": "along c", "isotope": "27Al", "quadrupole_coupling_size_MHz": 0.311, "highest_NQR_line_MHz": 0.093}}}, "ground_state": {"method": "r²SCAN", "program": "dft", "energy_above_hull_meV_per_atom": 2, "magnetic_order": "none"}, "notes_on_the_results": {"notes": ["In 10²¹ V/m², Vzz comes out as −0.1 (asymmetry 0.00) at Ru1. That isn't given as a value, since it changes much with the k-points.", "By Löwdin's projections, Al2's p orbital along the axis of Vzz holds 0.70 electrons, and the two across it 0.71 each on average. These counts move charge from anions to cations, so they compare only between sites with like neighbours, and to about 0.03 electron. In our tests an imbalance of under 0.2 electron followed the gradient poorly.", "At Al1, Vzz is under 0.005 in size, and is counted as zero.", "At Ru2, Ru3 and Ga, a coarser mesh of k-points may change the gradient by up to a quarter, or by 0.04 × 10²¹ V/m² where it is small."]}, "run_times": {"this_property": ["r²SCAN single point with electric field gradients (10 atoms, 2,888 k-points): 11 s on 16 vCPUs (AMD EPYC).", "r²SCAN single point with electric field gradients (10 atoms, 1,350 k-points): 21 s on 4 vCPUs (AMD EPYC).", "r²SCAN single point (10 atoms, 676 k-points): 13 s on 4 vCPUs (AMD EPYC).", "Together these used 5.2 vCPU-minutes."]}}